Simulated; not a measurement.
{"formula": "Sr2Pt4ZnGe3", "space_group": "P-4m2", "property": "Bader charges", "method": {"name": "r²SCAN, with Bader's analysis of the density", "program": "our DFT code", "known_error": "In our tests on over 100 crystals, our DFT code's and VASP's mean charges of an element differed by 0.01 e in the median, and by about 0.3 e at most, in perchlorates, where our DFT code's match a calculation with all the electrons."}, "notes": ["Sites are numbered by element in the order of the structure's list, and are given only where an element's atoms differ by 0.05 e or more.", "A Bader charge is not an oxidation state: in a salt it's usually smaller, and in an alloy it also counts how the atoms share the space.", "Our own script averages the atoms' charges, and gives any maximum of the density on a bond between two like atoms of a non-metal or metalloid to those atoms.", "Electrons between the atoms, as in an electride, count as an atom's unless the density has a maximum there.", "The values leave out spin–orbit coupling."], "values": {"mean_charges_e": {"Sr": 1.44, "Pt": -1.05, "Zn": 0.42, "Ge": 0.3}, "charges_of_unlike_sites_e": {"Pt1": -0.85, "Pt2": -0.87, "Pt3": -1.24, "Ge1": 0.21, "Ge2": 0.35}, "mean_basin_volumes_Å3": {"Sr": 17.6, "Pt": 24.4, "Zn": 13.8, "Ge": 16.5}}, "structure": {"cell": {"a": 4.405, "c": 10.107}, "sites": [["Sr", "2g", 0, 0.5, 0.2527], ["Pt", "1a", 0, 0, 0], ["Pt", "1b", 0.5, 0.5, 0], ["Pt", "2g", 0, 0.5, 0.6271], ["Zn", "1c", 0.5, 0.5, 0.5], ["Ge", "1d", 0, 0, 0.5], ["Ge", "2g", 0, 0.5, 0.8741]], "relaxed_in": "r²SCAN", "starting_structure": "a calculated one from the Alexandria database"}, "ground_state": {"method": "r²SCAN", "program": "our DFT code", "energy_above_hull_meV_per_atom": 7, "magnetic_order": "none"}, "run_times": {"this_property": ["Our DFT code, r²SCAN single point with Bader charges (10 atoms, 432 k-points): 46 s on 4 vCPUs (AMD EPYC)."]}}